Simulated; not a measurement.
{"material": "amorphous Hf₂Ta₂O₉ on GaN", "family": "amorphous insulators on GaN and silicon carbide", "design": {"channel": "GaN", "host": "Hf", "guest": "Ta", "share": 0.5, "nitrogen": 0}, "what": "one cell of amorphous Hf₂Ta₂O₉", "formula": "Hf16Ta16O72", "method": "Quenched from the melt with the learned potential PET-MAD, which also gave the vibrations, and relaxed with its cell in r²SCAN (our DFT code). The gap with vibrations is from one snapshot, so its difference from the gap at rest is noisy. A gap is at Γ. It passes over one filled level for every 20 anions, and up to as many empty ones that are spread over fewer than ten atoms. The optical permittivity is from r²SCAN in VASP.", "check_against_measurements": {"summary": "Barriers for holes were compared with 18 photoemission values from three groups, mostly of simple oxides on GaN. A change of insulator within one group's values was 0.63 eV off, against 1.03 eV for predicting no change, but among the metal oxides alone it was hardly better than predicting no change. Barriers for electrons failed the same check (1.6 eV off, no better than no change), and oxynitrides, the interface's own dipole and the other properties are unchecked.", "properties": {"barrier for holes": {"bar": "missed, with an error in a change of 0.63 eV, where 0.5 was allowed and predicting no change gives 1.03", "least_change_taken_as_resolved": "0.65 eV"}}, "failed": {"barrier for electrons": "an error in a change of 1.63 eV, against a bar of 0.50 and 1.60 for predicting no change"}}, "known_limit": "Against 12 measured cases on GaN and SiC, ten of this method's conduction edges were within about 0.8 eV, as often high as low. MgO's was about 3 eV too low, and that of an oxide of Al and Ti 1.5 eV too high. So a change in the barrier for electrons between insulators was no better than predicting none.", "caveats": ["By our own rule, a cell is partly crystallised if its cations' strongest Bragg peak is over half a perfect crystal's. Glassy ones have 0.15 to 0.4 of it, and some lie between.", "The hybrid's gaps of these glasses can miss those of real films by about 2 eV either way. Silica's is 9.9 eV against a measured 8.9 (Afanas'ev and Stesmans, 2000), and MgO's barriers on GaN are 2.3 eV for holes and 0.1 for electrons, against a measured 1.2 and 2.8 (Supardan and colleagues, 2019)."], "quench_ps": 13.8, "partly_crystallised": false, "density_g_cm3": 7.172, "optical_permittivity_zz": 3.679, "gap_ev": {"r2scan": 4.202, "hse06": 5.301, "dielectric_dependent_pbe0": 6.278, "dielectric_dependent_pbe0_with_vibrations": 5.924}, "cations": {"Hf": {"anions_around": 5.938, "median_bond_angstrom": 2.087}, "Ta": {"anions_around": 5.312, "median_bond_angstrom": 1.929}}, "largest_force_left_ev_angstrom": 0.026, "structure_from_learned_potential": {"lattice_angstrom": [[11.723, 0.0, 0.0], [0.0, 11.723, 0.0], [0.0, 0.0, 11.723]], "sites_fractional": [["O", 0.1493, 0.3988, 0.0259], ["O", 0.1938, 0.1126, 0.4573], ["Ta", 0.8523, 0.7395, 0.4321], ["O", 0.5462, 0.6811, 0.6245], ["Hf", 0.713, 0.918, 0.2538], ["O", 0.735, 0.9943, 0.9154], ["O", 0.977, 0.1857, 0.0617], ["O", 0.9089, 0.3838, 0.9562], ["O", 0.0822, 0.9191, 0.5636], ["O", 0.7146, 0.0623, 0.1633], ["O", 0.3206, 0.3099, 0.1744], ["O", 0.9436, 0.0825, 0.5313], ["Ta", 0.3778, 0.1593, 0.1152], ["O", 0.6464, 0.5378, 0.3231], ["O", 0.2285, 0.1033, 0.136], ["Ta", 0.974, 0.4061, 0.5523], ["Hf", 0.4428, 0.8475, 0.1026], ["O", 0.4378, 0.0115, 0.125], ["Ta", 0.4489, 0.0047, 0.6221], ["O", 0.5967, 0.6313, 0.9183], ["Ta", 0.8144, 0.4053, 0.8303], ["O", 0.9497, 0.7842, 0.7249], ["Hf", 0.7146, 0.8314, 0.9433], ["Hf", 0.8372, 0.1816, 0.4096], ["O", 0.1167, 0.9359, 0.3056], ["Ta", 0.5711, 0.6777, 0.308], ["O", 0.8025, 0.2381, 0.821], ["O", 0.6901, 0.3857, 0.1357], ["O", 0.2706, 0.5871, 0.5968], ["O", 0.5819, 0.004, 0.7089], ["O", 0.3489, 0.8438, 0.9485], ["O", 0.3232, 0.6193, 0.0132], ["O", 0.7528, 0.8217, 0.1154], ["Hf", 0.066, 0.0935, 0.1708], ["O", 0.4055, 0.2021, 0.9681], ["O", 0.4538, 0.6756, 0.4109], ["Ta", 0.0119, 0.3438, 0.0792], ["Hf", 0.2113, 0.3758, 0.2946], ["O", 0.8857, 0.3767, 0.6765], ["O", 0.0202, 0.7197, 0.4451], ["O", 0.3883, 0.6611, 0.7708], ["Hf", 0.6204, 0.531, 0.0572], ["Hf", 0.1688, 0.7762, 0.2724], ["O", 0.108, 0.4826, 0.4152], ["Hf", 0.8838, 0.7118, 0.1621], ["O", 0.8761, 0.3714, 0.4282], ["O", 0.6911, 0.766, 0.3849], ["Hf", 0.5088, 0.3243, 0.8922], ["O", 0.5198, 0.2083, 0.1983], ["O", 0.3394, 0.3998, 0.8878], ["O", 0.2513, 0.5153, 0.2157], ["O", 0.0941, 0.2747, 0.2219], ["Ta", 0.6649, 0.2139, 0.1424], ["Ta", 0.3103, 0.4901, 0.7571], ["O", 0.3583, 0.1333, 0.6301], ["O", 0.8272, 0.6376, 0.5581], ["O", 0.9425, 0.4386, 0.1859], ["O", 0.8744, 0.8385, 0.2922], ["O", 0.3023, 0.7973, 0.1869], ["Ta", 0.0716, 0.0203, 0.4404], ["O", 0.6695, 0.4168, 0.9064], ["O", 0.3654, 0.8684, 0.6176], ["O", 0.5615, 0.845, 0.9833], ["Ta", 0.8497, 0.6615, 0.7185], ["Hf", 0.7016, 0.0137, 0.5521], ["O", 0.0518, 0.7104, 0.1726], ["O", 0.306, 0.3285, 0.4258], ["O", 0.8996, 0.5544, 0.8238], ["O", 0.4848, 0.4243, 0.0423], ["O", 0.7164, 0.5254, 0.7209], ["Ta", 0.6971, 0.1212, 0.8207], ["O", 0.8598, 0.6176, 0.319], ["Hf", 0.9414, 0.949, 0.6609], ["Hf", 0.2499, 0.2476, 0.555], ["O", 0.7747, 0.5835, 0.1204], ["Hf", 0.3894, 0.7086, 0.5641], ["O", 0.1367, 0.7815, 0.8926], ["Hf", 0.3103, 0.4537, 0.0645], ["O", 0.5333, 0.0007, 0.4919], ["O", 0.0282, 0.5529, 0.6122], ["O", 0.4907, 0.4646, 0.7555], ["Ta", 0.017, 0.8741, 0.9346], ["O", 0.7922, 0.0364, 0.7029], ["O", 0.5272, 0.6456, 0.1535], ["Ta", 0.2859, 0.7124, 0.8949], ["O", 0.1961, 0.5713, 0.8232], ["O", 0.8263, 0.8743, 0.5419], ["O", 0.9968, 0.9833, 0.8219], ["O", 0.5704, 0.2142, 0.7771], ["O", 0.9756, 0.1036, 0.3211], ["O", 0.042, 0.9522, 0.0683], ["O", 0.7246, 0.7425, 0.7824], ["Hf", 0.7916, 0.4509, 0.2647], ["O", 0.5561, 0.8443, 0.2443], ["O", 0.0783, 0.2906, 0.5526], ["Ta", 0.1325, 0.6131, 0.4994], ["O", 0.2577, 0.3683, 0.6726], ["O", 0.7698, 0.2612, 0.2738], ["O", 0.7252, 0.1773, 0.5348], ["O", 0.7517, 0.0267, 0.3848], ["O", 0.2371, 0.7209, 0.4288], ["O", 0.6407, 0.2025, 0.9818], ["Ta", 0.5819, 0.6007, 0.7601], ["O", 0.8965, 0.7755, 0.9721]]}, "structure_after_r2scan": {"lattice_angstrom": [[11.71, 0.354, -0.373], [0.354, 11.345, -0.44], [-0.373, -0.44, 12.071]], "sites_fractional": [["O", 0.1408, 0.4134, 0.032], ["O", 0.212, 0.0943, 0.4378], ["Ta", 0.8405, 0.7281, 0.4586], ["O", 0.5176, 0.6446, 0.6475], ["Hf", 0.7241, 0.9093, 0.2132], ["O", 0.7081, 0.9798, 0.886], ["O", 0.9595, 0.2148, 0.0543], ["O", 0.8976, 0.4166, 0.9537], ["O", 0.1028, 0.9459, 0.5752], ["O", 0.7468, 0.0605, 0.1379], ["O", 0.3244, 0.3219, 0.1718], ["O", 0.9404, 0.0722, 0.5022], ["Ta", 0.3758, 0.1624, 0.111], ["O", 0.637, 0.4979, 0.3345], ["O", 0.2197, 0.1183, 0.1145], ["Ta", 0.9654, 0.3868, 0.5662], ["Hf", 0.4558, 0.8434, 0.1363], ["O", 0.4298, 0.0165, 0.1602], ["Ta", 0.4545, 0.0038, 0.5928], ["O", 0.6185, 0.6581, 0.9392], ["Ta", 0.8032, 0.4047, 0.8208], ["O", 0.9642, 0.8131, 0.7227], ["Hf", 0.7109, 0.8196, 0.9511], ["Hf", 0.8399, 0.1669, 0.3884], ["O", 0.1208, 0.8735, 0.3371], ["Ta", 0.5836, 0.656, 0.3094], ["O", 0.7887, 0.2423, 0.8279], ["O", 0.7057, 0.3871, 0.1213], ["O", 0.2744, 0.5994, 0.6145], ["O", 0.5929, 0.9987, 0.6764], ["O", 0.3856, 0.8268, 0.9798], ["O", 0.2724, 0.6341, 0.0374], ["O", 0.8108, 0.7917, 0.099], ["Hf", 0.059, 0.1152, 0.1521], ["O", 0.4039, 0.1945, 0.9693], ["O", 0.4573, 0.6602, 0.3942], ["Ta", 0.0004, 0.3733, 0.0743], ["Hf", 0.2134, 0.3896, 0.2925], ["O", 0.8904, 0.3549, 0.6873], ["O", 0.0136, 0.7242, 0.4926], ["O", 0.3985, 0.6441, 0.8253], ["Hf", 0.6176, 0.5336, 0.06], ["Hf", 0.2033, 0.7207, 0.2646], ["O", 0.1119, 0.4935, 0.3999], ["Hf", 0.895, 0.6743, 0.2016], ["O", 0.8745, 0.3616, 0.4314], ["O", 0.6815, 0.722, 0.4312], ["Hf", 0.4988, 0.3188, 0.892], ["O", 0.5354, 0.2134, 0.1735], ["O", 0.3232, 0.4043, 0.8913], ["O", 0.2576, 0.5372, 0.2269], ["O", 0.0858, 0.3001, 0.2155], ["Ta", 0.6772, 0.2126, 0.1214], ["Ta", 0.3052, 0.4941, 0.7615], ["O", 0.3604, 0.1358, 0.6248], ["O", 0.8338, 0.6444, 0.593], ["O", 0.9237, 0.4816, 0.1747], ["O", 0.8496, 0.8094, 0.3128], ["O", 0.3176, 0.8101, 0.2117], ["Ta", 0.087, 0.0037, 0.4302], ["O", 0.6517, 0.4351, 0.903], ["O", 0.3828, 0.8605, 0.5847], ["O", 0.6097, 0.8828, 0.0681], ["Ta", 0.8522, 0.6969, 0.7447], ["Hf", 0.6994, 0.0275, 0.5237], ["O", 0.0554, 0.6919, 0.1816], ["O", 0.3003, 0.3229, 0.4179], ["O", 0.8923, 0.5615, 0.8106], ["O", 0.4795, 0.435, 0.0395], ["O", 0.6982, 0.4971, 0.7193], ["Ta", 0.6897, 0.1123, 0.8021], ["O", 0.8727, 0.5906, 0.3563], ["Hf", 0.9519, 0.9703, 0.6461], ["Hf", 0.2504, 0.2427, 0.5398], ["O", 0.7259, 0.6042, 0.1868], ["Hf", 0.3902, 0.6916, 0.5398], ["O", 0.1536, 0.8316, 0.8902], ["Hf", 0.3049, 0.4627, 0.0655], ["O", 0.5286, 0.0177, 0.4668], ["O", 0.0443, 0.5218, 0.6106], ["O", 0.4777, 0.447, 0.7643], ["Ta", 0.0067, 0.9029, 0.9], ["O", 0.7911, 0.0616, 0.682], ["O", 0.508, 0.6458, 0.1568], ["Ta", 0.2813, 0.7205, 0.9163], ["O", 0.1913, 0.5963, 0.8212], ["O", 0.8242, 0.8853, 0.5405], ["O", 0.9944, 0.0265, 0.8085], ["O", 0.5545, 0.2052, 0.769], ["O", 0.9961, 0.093, 0.3033], ["O", 0.0174, 0.9748, 0.0432], ["O", 0.6986, 0.7374, 0.7806], ["Hf", 0.7878, 0.4426, 0.2794], ["O", 0.5893, 0.8285, 0.2669], ["O", 0.0776, 0.2689, 0.5493], ["Ta", 0.1298, 0.6098, 0.513], ["O", 0.2574, 0.3721, 0.6619], ["O", 0.7844, 0.2588, 0.2568], ["O", 0.729, 0.1896, 0.5057], ["O", 0.7455, 0.021, 0.3576], ["O", 0.2386, 0.6906, 0.4317], ["O", 0.6376, 0.2054, 0.966], ["Ta", 0.576, 0.5854, 0.7814], ["O", 0.8819, 0.8, 0.903]]}, "run_times": ["r²SCAN and HSE06 on the channel's crystal in our DFT code (4 atoms): 11 s on 16 vCPUs (Intel Xeon).", "melt, quench and vibrations of the glass with PET-MAD, 6 runs (104 atoms): 1,534 to 1,599 s each on 4 vCPUs (AMD EPYC).", "r²SCAN relaxation of the glass in our DFT code, 6 runs (104 atoms): 231 to 659 s each on 16 vCPUs (AMD EPYC, Intel Xeon).", "levels of the glass in our DFT code, once with HSE06 and twice with dielectric-dependent PBE0, 6 runs (104 atoms): 315 to 992 s each on 16 vCPUs (AMD EPYC, Intel Xeon).", "melt and quench of the insulator on the channel with PET-MAD, 10 runs (281 atoms): 698 to 1,864 s each on 16 vCPUs (AMD EPYC, Intel Xeon).", "r²SCAN relaxation of the stack in our DFT code, 10 runs (371 atoms): 415 to 706 s each on 16 vCPUs (AMD EPYC, Intel Xeon)."]}